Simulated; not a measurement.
{"formula": "Bi14O16(SeO4)5", "space_group": "C2", "property": "point defect", "of": {"defect": "Pb on Bi's site", "site": ["Bi", "4c", 0.2441, 0, 0.8178]}, "method": {"name": "r²SCAN supercell at one k-point, searched from several starting structures in PBEsol, relaxed in VASP, given its energies by single points in our DFT code, corrected for its size, and set against HSE06's band edges", "program": "VASP 6.6.1 for the supercells' structures, with our DFT code for their energies, our DFT code for the band edges and the permittivity, and pydefect 0.10.1 for the correction", "known_error": "Twenty-four acceptors' levels were 0.26 eV from measured ones on average, and mostly too deep; formation energies were 0.5 eV off for Schottky and Frenkel pairs, nearly all in halides, and a like calculation of neutral oxygen vacancies was 0.8 eV off. All those tests but the oxygen vacancies' had VASP's energies for the supercells, and not our DFT code's. The cells weren't relaxed again in our DFT code, which would usually change the energies only slightly."}, "notes": ["Each charge's spin was chosen at a k-point that splits degenerate levels, and in PBEsol unless another came close there, so a higher one may be the true one. Only the nearest neighbours are listed, so longer bonds may be left out. In such a compound of Bi, HSE06's gap may be too wide as well as too narrow, and the levels' depths err with it. The edges' error also passes into the formation energies of charged states, and of those with a shallow or localised carrier.", "The remaining notes are on the crystal's structure and ground state.", "With spin–orbit coupling a gap in r²SCAN is usually too narrow, so it needn't be nearer the real one than the gap without."], "caution": "Some of these results are doubtful; see the notes after them.", "values": {"host_band_gap_eV": 3.86, "stable_charges": [3, 2, -1], "further_charges_may_be_stable": true, "transition_levels": [{"charges": "+3/+2", "above_valence_band_eV": 0.68, "below_conduction_band_eV": 3.18}, {"charges": "+2/-1", "above_valence_band_eV": 0.98, "below_conduction_band_eV": 2.88}], "formation_energy_with_fermi_level_at_valence_band_top_eV": {"+3": -1.33, "+2": -0.64, "+1": 0.43, "-1": 2.29}, "formation_energy_with_fermi_level_in_mid_gap_eV": 0.36, "growth_for_these_energies": {"chemical_potentials_from_elements_at_0_K_eV": {"Pb": -3.04, "Bi": -3.06}, "in_equilibrium_with": ["solid Bi₁₀O₁₂(SeO₄)₃ (structure by analogy)", "solid Bi₂O₂(SeO₃) from the Materials Project", "solid PbSeO₄ from the Materials Project"]}, "unpaired_electrons": {"+3": null, "+2": 1, "-1": 0}}, "structure": {"cell": {"a": 35.095, "b": 5.72, "c": 8.316, "beta": 101.44}, "sites": [["Bi", "4c", 0.0262, 0.0028, 0.3217], ["Bi", "4c", 0.0513, 0.499, 0.6129], ["Bi", "4c", 0.1021, 0.4945, 0.2621], ["Bi", "4c", 0.1314, 0.9895, 0.5538], ["Bi", "4c", 0.1788, 0.0031, 0.2172], ["Bi", "4c", 0.2107, 0.5707, 0.5323], ["Bi", "4c", 0.2441, 0, 0.8178], ["Se", "2a", 0, 0.4949, 0], ["Se", "4c", 0.0796, 0.0038, 0.938], ["Se", "4c", 0.1682, 0.5238, 0.893], ["O", "2b", 0, 0.2317, 0.5], ["O", "2b", 0, 0.7249, 0.5], ["O", "4c", 0.0132, 0.3366, 0.8538], ["O", "4c", 0.0356, 0.6575, 0.1016], ["O", "4c", 0.0443, 0.8658, 0.8116], ["O", "4c", 0.0669, 0.1319, 0.0991], ["O", "4c", 0.0732, 0.2731, 0.4307], ["O", "4c", 0.0778, 0.7592, 0.4444], ["O", "4c", 0.0967, 0.1939, 0.823], ["O", "4c", 0.1139, 0.8183, 0.0203], ["O", "4c", 0.1344, 0.5819, 0.7304], ["O", "4c", 0.1479, 0.2227, 0.3695], ["O", "4c", 0.1519, 0.7395, 0.3828], ["O", "4c", 0.1575, 0.4089, 0.0602], ["O", "4c", 0.1938, 0.7643, 0.9525], ["O", "4c", 0.1997, 0.9244, 0.6181], ["O", "4c", 0.1992, 0.3426, 0.8296], ["O", "4c", 0.2295, 0.7376, 0.3308], ["O", "4c", 0.232, 0.2197, 0.3066]], "relaxed_in": "r²SCAN", "starting_structure": "a guess, made by putting other elements into another crystal's structure, and relaxing or resizing it with learned potentials"}, "ground_state": {"method": "r²SCAN", "program": "our DFT code", "energy_above_hull_meV_per_atom": 0, "magnetic_order": "none"}, "notes_on_the_results": {"notes": ["Charges from +3 to −1 were calculated, in a supercell of 110 atoms whose images lie 10.1 Å apart. There, at one mean-value k-point, away from Γ, VASP relaxed 19 defect structures with PBEsol, and then, with r²SCAN, the best at each charge that the defect held. A relaxation stops, often at its first step in the second functional, once it is predicted to gain under 4 meV more in the first or 8 meV in the second, and that gain is counted. One that runs out of steps may have up to 50 meV left. The size correction (after Kumagai and Oba) uses a static permittivity of 22 to 47 by axis. Of three sites it is on the one that is lowest at a charge of −1, by 0.12 and 0.13 eV in PBEsol. Its other charges were started only there, and on another site its levels may differ. Of the seven sites that Bi has, only three were calculated.", "Aligned by the mean electrostatic potential, HSE06's valence-band top lies 0.54 eV below r²SCAN's, and its conduction-band bottom 0.29 eV above r²SCAN's, whose gap is 3.03 eV with the supercell's settings. These values leave out spin–orbit coupling, which narrows the ground state's gap by 0.38 eV. Unless it is said below, a deep level stays put while those edges move, so its depth changes by that edge's shift.", "The formation energies and levels are from single points in our DFT code with r²SCAN, at the same k-point, on the structures that VASP relaxed: the perfect cell's and the defect's at charges of +3, +2, +1, 0 and −1, and also as the trapped hole distorts it. The elements' energies are our DFT code's too, as the chemical potentials are. The structures, the spins, the orbitals that decide which states count and the relaxation that follows a capture are VASP's. So are r²SCAN's own gap and band edges above.", "The level (+2/−1) takes more than one electron at once (negative U), and there the charge +1 lies 0.10 eV higher and 0 lies 0.24 eV higher with its hole self-trapped (and its self-interaction taken out).", "At a charge of −1, it has 5 O at 2.22 to 2.70 Å, where Bi had 5 O at 2.09 to 2.64 Å. At a charge of +2, with one unpaired electron and 86% of the atoms' spin on two O, it has 6 O at 2.30 to 2.71 Å, where Bi had 5 O at 2.09 to 2.64 Å, and lies 0.7 Å off the site, and one O atom has moved 1.3 Å off its site, and two O have formed a bond of 1.37 Å. At a charge of +3, with two unpaired electrons and 59% of the atoms' spin on two O, it has 5 O at 2.27 to 2.68 Å, where Bi had 5 O at 2.09 to 2.64 Å (of which 1 O is now 3.01 Å away), and lies 0.7 Å off the site, and one O atom has moved 1.8 Å off its site, and two O have formed a bond of 1.32 Å.", "By these energies the crystal can't form from O₂ at 1000 K and 1 bar (−1.10 eV for O), so the growth that needs the least of that gas is taken, whether or not it is the best.", "The following capture's numbers are only for information, and aren't settled, since one of its two states is never stable. At a charge of 0 the defect can capture an electron from the conduction-band bottom, which frees 3.12 eV. The atoms then move, by 4.8 amu^½ Å in mass-weighted distance, and give 0.93 eV to phonons, so the emission peaks at 2.20 eV. Of that relaxation, 0.26 eV is the correction for the cell's size, mostly for the ions' polarisation beyond it. The motion and its forces are only those within the cell. By the forces that set off that motion, the phonons' mean energy is 50 meV, and so the Huang–Rhys factor is 18. That makes the band 0.51 eV wide at half its height in the cold, and 0.59 eV at 300 K. The two states' parabolas cross 1.3 eV up, which is the classical barrier to capture without light. Any error in HSE06's gap passes into these energies. This capture is at the level (0/−1), 0.74 eV above the valence-band top and 3.12 eV below the conduction-band bottom. That isn't among the levels above, since the state at a charge of 0 misses being stable by 0.24 eV where it comes nearest. In that state the hole traps itself. 35% of its orbital is on one Pb, with 37% in all on three O nearby. The Pb's 4 bonds to O, of 2.22 to 2.60 Å, shorten by between 0.10 and 0.13 Å. The Pb moves 0.21 Å relative to those neighbours.", "The spin isn't settled, since with no unpaired electrons the charge of +3 lies only about 0.08 eV higher than with two. Spin–orbit coupling is left out, and could move a level in the 6p shell of Pb by half an eV or more, though hardly one in its 6s shell.", "With the Fermi level at the valence-band top, the formation energy is 1.55 eV at a charge of 0. By these runs that charge is never stable.", "With the Fermi level less than 0.44 eV above the valence-band top, or less than 1.57 eV below the conduction-band bottom, its energy is below zero, so it would form until it had pushed the Fermi level back.", "The remaining notes are on the crystal's structure and ground state.", "The ground state's band edges weren't searched for again with spin–orbit coupling, so its gap with that may be too wide.", "Without spin–orbit coupling, a wide gap in r²SCAN of an oxide of Bi is typically within about 10% of the measured edge of absorption."]}, "run_times": {"this_property": ["Our DFT code, r²SCAN single point (55 atoms, 60 k-points): 39 s on 16 vCPUs (AMD EPYC).", "Our DFT code, r²SCAN single point, 7 runs (110 atoms, 1 k-point): from 49 s (charged cell) to 2.5 min (spin-polarised, charged cell) on 4 vCPUs (Intel Xeon), summing to 12 min.", "Our DFT code, HSE06 single point with band energies (55 atoms, 15 k-points, bands at 3 k-points): 7.6 min on 32 vCPUs (AMD EPYC).", "Our DFT code, r²SCAN single point with band energies (55 atoms, 25 k-points, bands at 4 k-points): 28 s on 16 vCPUs (AMD EPYC).", "Our DFT code, r²SCAN single point with band energies (55 atoms, 25 k-points, bands at 12 k-points): 3.3 min on 4 vCPUs (Intel Xeon).", "Our DFT code, r²SCAN DFPT Γ-point phonons, permittivity and Born charges with their ground state (55 atoms, 15 k-points, further k-points of its own for the field's response): 10 min on 16 vCPUs (AMD EPYC).", "Our DFT code, r²SCAN DFPT Γ-point phonons with their ground state (55 atoms, 60 k-points): 51 min on 16 vCPUs (AMD EPYC).", "pydefect, finite-size charge corrections, 32 runs: 2 to 9 s each on 4 vCPUs, summing to 1.9 min.", "Its runs, timed or not, include those on the perfect crystal, and any on an element, but not those behind its hull of competing phases."]}}